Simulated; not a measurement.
{"formula": "YN", "space_group": "Fm-3m", "property": "barrier to an ion's migration", "of": {"ion": "N", "charge": -3, "mechanism": "vacancy", "path": "the easiest"}, "method": {"name": "r²SCAN in a supercell, on paths from nudged elastic bands in the learned potential PET-MAD", "program": "The DFT code, with UPET 0.3.1 and ASE 3.30 for the paths"}, "notes": ["The barrier is the least energy, above the lowest form of one isolated vacancy, at which the hops that were found join into an endless path. The energy to make the vacancy, its binding to other defects, and zero-point motion are left out.", "The supercell has 54 atoms and repeats every 10.4 Å, with the crystal's lattice held. The vacancy is made by removing N³⁻, against a uniform background charge, so no polaron goes with it. A real vacancy may take a lower charge than that.", "The potential's own values come from structures that the learned potential PET-MAD relaxed and DFT didn't. The potential was trained on r²SCAN, and has no notion of charge.", "The search follows a limited number of forms and hops, and can miss a lower path.", "Fixed settings of the search for hops, unless a run says otherwise: BFGS relaxes the defect's forms to 0.015 eV/Å or for 150 steps, whichever comes first. A band starts with 5 to 9 images between its ends, and has springs of 1 eV/Å² and the improved tangent. FIRE moves it to 0.3 eV/Å or for 25 steps, and then, with its top image climbing and looser limits for the others, to 0.04 eV/Å or for 80 steps. A band that passes a resting place is split there. A top image that hasn't settled is then moved on its own, by BFGS. A hop is given up if its ends relax to other places, if over 0.12 eV/Å is left on its top image, or if an atom jumps over 2.2 Å between images. In a larger cell BFGS relaxes each form and saddle to 0.01 eV/Å or for 110 steps, with a saddle kept from moving along its band. Any band still running 120 minutes into the search is stopped, and so is any relaxation at 180 minutes.", "Fixed settings of DFT's correction of a hop: it takes up to 10 quasi-Newton steps, which start from the potential's force constants and move no atom over 0.2 Å. They end once the next is predicted to change the energy by under 0.02 eV, or 0.06 after the last that is allowed, and that change is added. A saddle whose first forces reach 0.15 eV/Å (rms) is also tested by a step off it, if any step is left."], "caution": "Some of these results are doubtful; see the notes after them.", "structure": {"cell": {"a": 4.896}, "sites": [["Y", "4a", 0, 0, 0], ["N", "4b", 0.5, 0.5, 0.5]], "relaxed_in": "r²SCAN", "starting_structure": "a measured one from the Crystallography Open Database"}, "values": {"barrier_eV": 2.58, "path_crosses_the_crystal": "in all three directions", "hops_calculated_in_DFT": [{"between": "two N sites", "length_Å": 3.46, "direction": "along ⟨110⟩", "saddle_above_the_lowest_form_eV": 2.58}], "neighbours_of_the_moving_ion": {"at_the_limiting_saddle": "2 Y at 2.10 Å, 2 more Y at 2.59 Å and 2 N at 2.87 Å", "nearest_other_atom_there": "N at 3.42 Å", "nearest_Y_there_had_they_not_moved": "1.79 Å", "nearest_Y_when_it_is_on_its_lattice_site": "6 at 2.45 Å"}, "by_the_learned_potential_alone": {"barrier_without_size_correction_eV": 3.26, "energies_along_the_limiting_hop_without_size_correction_eV": [0.0, 0.53, 1.75, 2.83, 3.26, 2.88, 1.83, 0.57, 0.0], "limiting_hop_bows_by_Å": 0.5}}, "ground_state": {"method": "r²SCAN", "program": "dft", "energy_above_hull_meV_per_atom": 0, "magnetic_order": "none"}, "notes_on_the_results": {"notes": ["The barrier isn't corrected for the strain between the defect and its periodic copies, which is often worth 0.1 eV. The potential's correction, from a cell of 324 atoms (18.0 Å), wasn't applied, since its energies, on structures that it relaxed and DFT didn't, shift there against each other by up to 0.36 eV, which for an anion's vacancy may come from a change of its charge in the potential, and not from strain. By a sum over point charges, the charge's interaction with its copies makes the barrier too high by about 2.0 eV divided by the static permittivity, which wasn't calculated.", "On the potential's vacancy and saddle, r²SCAN found forces of 0.28 eV/Å (rms). Relaxing them in r²SCAN moved atoms by up to 0.08 Å. That took 1 step for the vacancy and 1 step for the saddle.", "The saddle that limits the potential's easiest path in the larger cell lies there at 2.90 eV, against 3.26 eV in the supercell, so the cell's size may matter more than usual. The potential's own barrier is rough, as any over 3 eV is, since a potential learns few cells that are so squeezed.", "In the supercell the potential has 3.26 eV for the saddle that limits its own easiest path, and on the same structures, with no atom moved, a second potential, PET-OMat, has 3.32 eV.", "The remaining notes are on the crystal's structure and ground state.", "At its size, the gap in r²SCAN is typically 20 to 40% too narrow, by our tests, and can be under half the real one."]}, "run_times": {"this_property": ["The learned potential PET-MAD, relaxations and nudged elastic bands for a vacancy's hops (53 atoms, at least 2 paths, minima and saddles relaxed again with 323 atoms): 2.7 min on 16 vCPUs (Intel Xeon).", "The learned potential PET-MAD, finite-difference Hessian to precondition DFT's steps, 2 runs (53 atoms): 34 to 35 s each on 4 vCPUs (AMD EPYC).", "r²SCAN single point, 4 runs (53 atoms, 2×2×2 k-mesh, charged cell): 16 to 22 s each on 4 vCPUs (AMD EPYC), summing to 75 s.", "Together these used 53 vCPU-minutes."]}}